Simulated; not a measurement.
{"formula": "CdTlSb", "space_group": "Pnma", "property": "orbital make-up of the electronic states", "method": {"name": "r²SCAN+rVV10, with Löwdin's projections of the states", "program": "our DFT code", "known_error": "In our tests on 61 crystals, our DFT code and VASP agreed within 0.05 eV on a centre and 1 point on a share nine times in ten, but another choice of orbitals often changes a share by 10 to 60% of itself, and typically moves a centre by 0.1 eV, or by 0.3 for an early metal's d and 0.7 for a metal's p."}, "notes": ["Our DFT code projects the states on free atoms' orbitals, made orthogonal by Löwdin's method, and our own script averages over energy, so counts and shares are approximate.", "A shell's centre is the mean energy of the middle 80% of its filled states, over all its element's atoms, and its marks are the means around their 10% and 90% points. Its count includes its share of the bonds, so a formally empty shell has one too.", "In our tests against measurement (in arXiv:1505.05245 and arXiv:2007.11150), r²SCAN put the d states of Zn and Cd 1.6 to 3.2 eV too high.", "Energies are from the Fermi level, and states are counted down to −17 eV. A shell may have gaps between its marks, so its centre is a mean and needn't be a level. Weight in a distant band can pull a mark far out, and the centre too.", "Densities of states are of both spins, and are converged to about 5%, except beside narrow peaks and in dips. Those at the Fermi level are averaged over about 0.1 eV, so beside a steep edge they take in its tail.", "The rest of the states lies in shells that aren't named, such as most elements' outer s, or in no orbital, as between the atoms. Most metals' empty p shells aren't projected on, so their neighbours' counts and shares take in part of that weight.", "These states are calculated without spin–orbit coupling, which would split Sb 5p and Tl 6p."], "caution": "The crystal's structure or ground state is in some doubt; see the notes after the results.", "values": {"filled_shells": {"Cd 4d": {"electrons_per_atom": 10.0, "centre_eV": -9.22, "lower_mark_eV": -9.6, "upper_mark_eV": -8.8}, "Tl 6s": {"electrons_per_atom": 1.9, "centre_eV": -5.58, "lower_mark_eV": -8.0, "upper_mark_eV": -1.8}, "Tl 6p": {"electrons_per_atom": 1.4, "centre_eV": null, "lower_mark_eV": null, "upper_mark_eV": -1.2}, "Sb 5s": {"electrons_per_atom": 1.7, "centre_eV": -9.17, "lower_mark_eV": -10.6, "upper_mark_eV": -4.8}, "Sb 5p": {"electrons_per_atom": 4.0, "centre_eV": -2.43, "lower_mark_eV": -6.2, "upper_mark_eV": -0.8}}, "states_at_the_fermi_level_per_eV_per_atom": 0.015, "mean_states_per_eV_per_atom_in_ranges_from_the_fermi_level": {"−1.5 to 0 eV": 0.42, "−0.3 to 0 eV": 0.029, "0 to 0.3 eV": 0.014, "0 to 1.5 eV": 0.34}, "shares_at_the_fermi_level_percent": {"Sb 5p": 61, "Tl 6p": 13, "Tl 6s": 12, "Sb 5s": 3, "Cd 4d": 1, "the rest": 9}, "states_at_the_fermi_level_per_eV_per_atom_of_its_element": {"Cd 4d": 0.001, "Tl 6s": 0.005, "Tl 6p": 0.006, "Sb 5s": 0.001, "Sb 5p": 0.027}}, "structure": {"cell": {"a": 8.481, "b": 4.897, "c": 8.288}, "sites": [["Cd", "4c", 0.157, 0.25, 0.0884], ["Tl", "4c", 0.0051, 0.25, 0.6743], ["Sb", "4c", 0.3022, 0.25, 0.4027]], "relaxed_in": "r²SCAN+rVV10", "starting_structure": "a measured one from the Crystallography Open Database"}, "ground_state": {"method": "r²SCAN+rVV10", "program": "our DFT code", "energy_above_hull_meV_per_atom": 0, "magnetic_order": "none"}, "notes_on_the_results": {"notes": ["Part of Tl 6p lies far down, among the s bands, which pull its lower mark down to −9.8 eV, and can pull its centre too, which comes out at −4.05 eV, so neither is given as a value.", "Within 1.5 eV of the Fermi level the density of states, per eV and atom and averaged over about 0.1 eV, is highest (0.64) at −1.10 eV. It stays above half of that from −2.88 to −0.48 eV, which reaches beyond those 1.5 eV. Within 1.5 eV of the Fermi level it is lowest (0.006) at +0.05 eV.", "The remaining notes are on the crystal's structure and ground state.", "The ground state's bands, in r²SCAN+rVV10, touch or overlap only slightly, and that functional can close a real gap."]}, "run_times": {"this_property": ["Our DFT code, r²SCAN+rVV10 single point with density of states (12 atoms, 96 k-points, 896-point k-mesh for the density of states): 48 s on 16 vCPUs (AMD EPYC)."]}}